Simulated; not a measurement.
{"material": "amorphous SiO₂/largely crystalline HfO₂ with an oxide layer of 75% La and 25% Sm", "family": "dipole layers between amorphous silica and largely crystalline hafnia", "design": {"dopant": "La", "codopant": "Sm", "share": 25}, "added_cations_1e14_per_cm2": {"La": 5.44, "Sm": 1.81}, "method": "Learned potentials made this structure. NEP89 quenched the two films, and PET-MAD relaxed them, and then, with every mass set to 25 u, melted the middle of the stack at 5000 K, held it at 3200 K for 4.5 ps, cooled it to 1400 K in 9 ps and then to 100 K, and relaxed it. r²SCAN in our DFT code at 500 eV (PAW, Γ point, dipole correction) then relaxed it for up to 12 steps, towards 0.12 eV/Å. Atoms tagged 0 stayed where the potentials put them, and those tagged 2 moved as one body. The undoped stacks' and crystalline oxides' values were calculated beforehand in our DFT code, with the same PAW files. A threshold shift is the vacuum step of a blank, which is the same stack with a layer of HfO₂, less this stack's. The learned potential is poor for open 4f shells, so it melted Y in place of Sm, and only the DFT relaxation tells the two apart. There Sm is trivalent, with its 4f electrons held in the core, so their levels are left out of the gap.", "check_against_measurements": "This method missed its check: for six elements, differences between mean shifts were 0.32 V off, where 0.25 was allowed and predicting no change gives 0.44. That supports a large change's direction, and not its size. The other quantities are unchecked. No measured shift was compared for Sm.", "limits": "There is no silicon channel, gate metal or fixed charge, and the layer was put at the interface by hand. The potentials have no explicit long-range electrostatics. PET-MAD's energies favour large dipoles more than r²SCAN's do, so it probably exaggerates differences between layers. The slab's free faces can set its gap. The melt's height is fixed by an assumed volume for each oxide, which the added thickness mostly repeats.", "note": "This is one small glass. Its step scatters from glass to glass by 0.6 to 1.2 V, depending on the layer, so only the mean of many is a prediction. A state's shares are as our DFT code divides it among the atoms, and another division would give other shares.", "caution": "Some of these results are doubtful; see the notes after them.", "zero_of_the_shifts": "The blank only adds HfO₂ to HfO₂, which should shift nothing, yet its vacuum step lies 0.26 ± 0.05 V from that of the stack with no layer, for an unknown cause. So the zero of these shifts is unsure by about that much, and those from the blank were mostly more negative than the measured ones.", "threshold_shift_of_all_cells_V": {"mean": -0.629, "standard_error": 0.072, "cells": 127, "mean_from_the_stack_with_no_layer": -0.373}, "r2SCAN": {"vacuum_step_hafnia_less_silica_eV": -0.151, "slab_gap_eV": 3.385, "highest_filled_state_shares": {"Si": 0.01, "O": 0.95, "Hf": 0.02, "La": 0.02, "Sm": 0.0}, "lowest_empty_state_shares": {"Si": 0.01, "O": 0.35, "Hf": 0.03, "La": 0.6, "Sm": 0.01}, "threshold_shift_V": -1.254, "largest_force_left_eV_per_angstrom": 0.108, "dopants": {"La": {"effective_coordination_number": 4.86, "oxygen_bond_angstrom": 2.403, "share_of_its_oxygens_on_Si": 0.26, "share_of_its_oxygens_on_Hf": 0.7}, "Sm": {"effective_coordination_number": 4.92, "oxygen_bond_angstrom": 2.303, "share_of_its_oxygens_on_Si": 0.09, "share_of_its_oxygens_on_Hf": 0.82}}, "Si_O_Si_bridges": 45, "oxygens_on_one_Si": 6, "O_O_bonds": 0}, "structure_from_the_learned_potentials": {"cell_angstrom": [10.5, 10.5, 29.0], "elements": "Si O Si O O Si Si O Si O O O O Si O Si O O O O Si O Si O O Si Si Si O O O O Si O O Si O O O Si O O O Si O Si O O O O O O O Si Si O O O O O O O Si Si Si O Si O O Si O O O Hf O O O Hf Hf O Hf O O O O O O O O O O Hf O O O Hf O O O Hf O O O O O Hf O O O Hf O Hf O Hf Hf O Hf O O O O O Hf Hf O Hf Hf O O O Hf O Hf Hf O O Hf O O O Hf O Hf Hf La O La La O O O O O O Sm O Sm O O La La La O O", "tags": "00001100011011111111101000011110101011010100110101001100111000000000110012211121221212212221111111212211222122122122121112221111221221122122211111111111111111111111", "positions_angstrom": [[4.75, 7.036, 8.421], [2.42, 5.132, 5.675], [0.911, 1.338, 5.94], [9.968, 1.146, 5.171], [7.138, 3.026, 11.761], [7.35, 5.656, 9.108], [4.015, 5.354, 6.053], [6.361, 6.863, 8.631], [9.177, 10.267, 5.604], [10.095, 7.973, 9.454], [5.671, 0.798, 11.677], [8.077, 5.046, 7.773], [2.009, 3.592, 12.288], [4.331, 0.629, 10.782], [6.382, 4.65, 9.953], [1.341, 7.127, 12.823], [3.06, 4.282, 9.962], [10.496, 6.996, 11.871], [4.546, 0.74, 9.196], [2.047, 8.782, 9.349], [1.701, 4.709, 9.177], [4.184, 5.686, 7.661], [3.07, 8.379, 10.532], [8.884, 2.545, 7.886], [4.571, 6.675, 5.264], [6.017, 2.934, 6.028], [1.333, 4.062, 6.268], [7.05, 1.525, 11.193], [4.796, 8.683, 14.942], [8.308, 8.358, 11.476], [2.485, 7.623, 11.796], [9.097, 10.41, 7.244], [0.402, 3.832, 11.8], [2.568, 8.235, 5.284], [3.274, 1.792, 11.224], [8.727, 3.839, 6.912], [0.32, 10.322, 12.04], [7.015, 1.34, 9.566], [7.56, 3.459, 5.823], [9.313, 7.352, 10.748], [10.188, 4.301, 6.275], [6.492, 5.635, 12.509], [1.618, 2.688, 5.434], [0.97, 7.788, 8.636], [1.551, 6.276, 8.821], [9.883, 0.834, 11.225], [4.386, 8.223, 7.36], [0.037, 2.231, 11.712], [6.209, 0.022, 7.279], [9.853, 0.705, 9.645], [0.701, 8.116, 7.102], [10.209, 9.089, 5.083], [0.508, 4.339, 10.243], [3.307, 3.457, 11.31], [6.171, 10.5, 5.649], [0.667, 1.459, 7.539], [8.526, 6.074, 10.136], [4.708, 3.856, 11.918], [4.197, 7.422, 9.884], [5.818, 1.536, 5.188], [7.659, 10.104, 5.074], [1.819, 3.884, 7.79], [4.148, 8.184, 5.738], [5.887, 1.155, 8.389], [1.2, 8.951, 5.798], [4.926, 4.071, 5.635], [9.696, 1.158, 8.13], [5.078, 9.391, 5.148], [10.008, 4.465, 12.908], [6.232, 4.401, 11.572], [1.77, 10.483, 5.809], [5.759, 2.565, 7.598], [3.231, 9.098, 17.323], [4.276, 2.42, 23.502], [0.276, 9.423, 21.914], [5.349, 5.961, 17.897], [6.817, 4.334, 20.329], [2.731, 9.392, 19.329], [6.942, 7.669, 22.399], [1.984, 5.83, 13.521], [4.279, 5.918, 23.501], [3.133, 0.67, 23.924], [8.438, 7.018, 14.078], [5.575, 7.668, 23.871], [1.29, 2.918, 15.042], [0.278, 5.922, 21.913], [5.526, 9.422, 21.915], [6.768, 7.496, 20.177], [0.323, 4.169, 23.868], [8.052, 2.419, 22.11], [8.054, 5.92, 22.108], [2.199, 4.903, 15.239], [4.462, 0.282, 19.031], [4.292, 8.154, 19.693], [5.83, 2.896, 17.744], [5.65, 4.527, 16.46], [9.02, 7.923, 16.828], [8.108, 2.512, 19.058], [8.382, 4.17, 23.921], [7.858, 7.106, 18.338], [5.524, 2.421, 21.915], [3.134, 7.67, 23.923], [1.994, 0.625, 20.287], [1.58, 7.969, 20.278], [0.273, 2.418, 21.911], [9.528, 2.418, 23.498], [3.132, 4.17, 23.926], [0.746, 9.448, 18.386], [5.574, 4.169, 23.871], [9.53, 9.419, 23.502], [6.709, 0.668, 20.344], [9.527, 5.918, 23.499], [0.326, 0.671, 23.87], [7.974, 2.343, 17.111], [1.691, 4.17, 22.398], [2.804, 9.421, 22.111], [4.65, 7.642, 16.549], [5.526, 5.919, 21.914], [9.286, 0.746, 16.458], [9.52, 6.935, 19.487], [9.918, 3.135, 17.253], [8.384, 0.672, 23.926], [4.278, 9.42, 23.5], [6.941, 0.67, 22.4], [2.3, 1.928, 17.763], [10.134, 8.779, 19.866], [6.046, 9.378, 19.656], [1.386, 0.243, 15.323], [2.801, 2.421, 22.113], [2.805, 5.919, 22.111], [2.583, 2.495, 19.692], [5.574, 0.671, 23.873], [1.691, 0.669, 22.396], [7.97, 9.672, 16.662], [0.558, 5.681, 16.026], [8.053, 9.42, 22.118], [1.693, 7.67, 22.397], [4.236, 3.562, 19.754], [8.384, 7.667, 23.925], [0.325, 7.671, 23.87], [6.94, 4.17, 22.397], [8.318, 9.332, 19.009], [0.696, 1.742, 16.548], [6.138, 2.57, 19.745], [1.77, 1.153, 13.355], [0.98, 8.185, 13.995], [9.492, 4.374, 19.509], [9.039, 5.137, 14.973], [2.999, 6.524, 16.229], [3.657, 9.744, 11.204], [6.702, 0.691, 17.045], [1.418, 3.962, 20.138], [7.288, 3.579, 15.646], [3.961, 3.88, 15.692], [6.365, 7.478, 13.738], [8.351, 0.746, 11.788], [4.759, 5.902, 19.927], [8.122, 5.25, 17.785], [7.475, 9.42, 14.797], [1.099, 8.044, 16.384], [9.281, 9.018, 13.444], [4.444, 0.772, 16.838], [6.295, 8.575, 17.628], [5.912, 6.283, 15.442]]}, "structure_after_r2SCAN": {"cell_angstrom": [10.5, 10.5, 29.0], "elements": "Si O Si O O Si Si O Si O O O O Si O Si O O O O Si O Si O O Si Si Si O O O O Si O O Si O O O Si O O O Si O Si O O O O O O O Si Si O O O O O O O Si Si Si O Si O O Si O O O Hf O O O Hf Hf O Hf O O O O O O O O O O Hf O O O Hf O O O Hf O O O O O Hf O O O Hf O Hf O Hf Hf O Hf O O O O O Hf Hf O Hf Hf O O O Hf O Hf Hf O O Hf O O O Hf O Hf Hf La O La La O O O O O O Sm O Sm O O La La La O O", "tags": "00001100011011111111101000011110101011010100110101001100111000000000110012211121221212212221111111212211222122122122121112221111221221122122211111111111111111111111", "positions_angstrom": [[4.75, 7.036, 8.421], [2.42, 5.132, 5.675], [0.911, 1.338, 5.94], [9.968, 1.146, 5.171], [7.159, 2.974, 11.697], [7.328, 5.637, 9.099], [4.015, 5.354, 6.053], [6.361, 6.863, 8.631], [9.177, 10.267, 5.604], [10.063, 7.971, 9.38], [5.646, 0.784, 11.642], [8.077, 5.046, 7.773], [1.981, 3.511, 12.312], [4.309, 0.619, 10.744], [6.348, 4.61, 9.901], [1.203, 7.076, 12.754], [3.031, 4.291, 9.996], [10.44, 6.912, 11.734], [4.534, 0.738, 9.162], [2.044, 8.793, 9.323], [1.683, 4.695, 9.185], [4.184, 5.686, 7.661], [3.03, 8.37, 10.53], [8.884, 2.545, 7.886], [4.571, 6.675, 5.264], [6.017, 2.934, 6.028], [1.333, 4.062, 6.268], [7.046, 1.468, 11.169], [4.303, 8.532, 15.047], [8.294, 8.429, 11.361], [2.381, 7.718, 11.817], [9.097, 10.41, 7.244], [0.377, 3.716, 11.759], [2.568, 8.235, 5.284], [3.231, 1.759, 11.153], [8.727, 3.839, 6.912], [0.246, 10.182, 12.018], [7.025, 1.3, 9.545], [7.56, 3.459, 5.823], [9.27, 7.375, 10.68], [10.188, 4.301, 6.275], [6.534, 5.489, 12.487], [1.618, 2.688, 5.434], [0.97, 7.788, 8.636], [1.534, 6.267, 8.84], [9.859, 0.731, 11.211], [4.386, 8.223, 7.36], [0.047, 2.12, 11.661], [6.209, 0.022, 7.279], [9.821, 0.655, 9.627], [0.701, 8.116, 7.102], [10.209, 9.089, 5.083], [0.488, 4.248, 10.208], [3.273, 3.409, 11.312], [6.171, 10.5, 5.649], [0.667, 1.459, 7.539], [8.481, 6.074, 10.123], [4.705, 3.761, 11.87], [4.154, 7.391, 9.886], [5.818, 1.536, 5.188], [7.659, 10.104, 5.074], [1.819, 3.884, 7.79], [4.148, 8.184, 5.738], [5.887, 1.155, 8.389], [1.2, 8.951, 5.798], [4.926, 4.071, 5.635], [9.696, 1.158, 8.13], [5.078, 9.391, 5.148], [9.98, 4.371, 12.844], [6.217, 4.312, 11.511], [1.77, 10.483, 5.809], [5.759, 2.565, 7.598], [2.605, 8.459, 17.177], [3.681, 1.788, 23.29], [-0.319, 8.791, 21.702], [5.043, 5.553, 17.637], [6.222, 3.733, 20.114], [2.121, 8.767, 19.176], [6.347, 7.038, 22.187], [1.924, 5.779, 13.345], [3.684, 5.286, 23.289], [2.538, 0.038, 23.712], [8.216, 6.952, 13.891], [4.98, 7.036, 23.659], [0.881, 2.559, 14.813], [-0.317, 5.29, 21.701], [4.931, 8.79, 21.703], [6.199, 6.908, 19.965], [-0.272, 3.537, 23.656], [7.457, 1.788, 21.898], [7.459, 5.288, 21.896], [1.8, 4.506, 14.865], [3.847, -0.351, 18.838], [3.697, 7.521, 19.457], [5.433, 2.604, 17.48], [5.241, 4.082, 16.103], [8.351, 7.377, 16.622], [7.623, 1.982, 18.822], [7.787, 3.538, 23.709], [7.2, 6.496, 18.063], [4.928, 1.789, 21.703], [2.539, 7.039, 23.711], [1.391, -0.002, 20.087], [0.974, 7.312, 20.079], [-0.322, 1.787, 21.699], [8.933, 1.787, 23.286], [2.537, 3.538, 23.714], [0.142, 8.806, 18.23], [4.979, 3.537, 23.659], [8.936, 8.787, 23.29], [6.132, 0.074, 20.12], [8.932, 5.287, 23.287], [-0.269, 0.039, 23.658], [7.501, 1.998, 16.856], [1.096, 3.538, 22.186], [2.209, 8.789, 21.899], [4.135, 7.135, 16.443], [4.932, 5.287, 21.702], [8.881, 0.308, 16.26], [8.893, 6.31, 19.228], [9.453, 2.734, 17.048], [7.79, 0.04, 23.714], [3.683, 8.788, 23.288], [6.346, 0.038, 22.188], [1.758, 1.406, 17.582], [9.517, 8.134, 19.694], [5.424, 8.785, 19.495], [1.21, -0.038, 15.164], [2.206, 1.789, 21.901], [2.21, 5.287, 21.899], [2.037, 1.853, 19.515], [4.979, 0.04, 23.661], [1.096, 0.037, 22.184], [7.517, 9.291, 16.657], [0.104, 5.228, 15.647], [7.458, 8.788, 21.906], [1.098, 7.038, 22.185], [3.71, 2.859, 19.472], [7.789, 7.035, 23.713], [-0.27, 7.039, 23.658], [6.345, 3.538, 22.185], [7.78, 8.784, 18.814], [0.239, 1.376, 16.316], [5.64, 1.971, 19.449], [1.764, 0.936, 13.323], [0.698, 7.99, 13.98], [9.005, 3.849, 19.314], [8.512, 4.914, 14.649], [2.549, 5.922, 16.147], [3.68, 9.716, 11.172], [6.226, 0.31, 16.9], [0.896, 3.358, 19.934], [6.84, 3.17, 15.268], [3.574, 3.475, 15.228], [6.029, 7.422, 13.655], [8.327, 0.696, 11.791], [4.199, 5.217, 19.664], [7.578, 4.655, 17.466], [7.091, 9.174, 14.718], [0.549, 7.41, 16.292], [9.046, 8.978, 13.465], [3.875, -0.033, 16.567], [5.709, 8.164, 17.473], [5.445, 5.98, 15.202]]}, "notes_on_the_results": {"known_limit": "Where our DFT code holds a lanthanide's 4f shell in the core, it uses pslibrary's PAW files with an added f projector. That projector was set by agreement with VASP, so a repeat in VASP isn't wholly independent. "}, "run_times": ["melt and quench of 2 cells with the learned potential PET-MAD, 64 runs (164 atoms): 2,258 to 6,462 s each on 4 vCPUs (AMD EPYC, Intel Xeon).", "r²SCAN relaxation in our DFT code, 128 runs (164 atoms): 135 to 974 s each on 16 vCPUs (AMD EPYC, Intel Xeon).", "HSE06 single point in our DFT code, 4 runs (164 atoms): 419 to 680 s each on 16 vCPUs (AMD EPYC, Intel Xeon)."]}